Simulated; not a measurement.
{"formula": "TlAgB2Br8", "space_group": "R-3", "property": "spin–orbit splittings at the band edges", "method": {"name": "r²SCAN with spin–orbit coupling", "program": "dft", "known_error": "In our tests on 11 semiconductors with no atom heavier than tellurium, r²SCAN's split-off energies were typically 5% under the measured ones (in Carrier and Wei, arXiv:cond-mat/0403409), while its gaps are usually too narrow, and its spin splittings have had only one test against measurement (Sakano et al., arXiv:1205.3005)."}, "notes": ["The bands, and so the gap, were made self-consistent with spin–orbit coupling, with no atom moved.", "The crystal has an inversion, which with time reversal keeps every level twofold, so no band's spins are split.", "Coordinates of k are in the reciprocal axes of the conventional cell.", "The remaining notes are on the crystal's structure and ground state.", "r²SCAN+rVV10 puts Cu's and Ag's filled d levels too high, so such a compound's gap is typically 1 to 2 eV too narrow, and can close.", "With spin–orbit coupling a gap in r²SCAN+rVV10 is usually too narrow, so it needn't be nearer the real one than the gap without."], "structure": {"cell": {"a": 6.323, "c": 27.43}, "sites": [["Tl", "3a", 0, 0, 0], ["Ag", "3b", 0, 0, 0.5], ["B", "6c", 0, 0, 0.2531], ["Br", "6c", 0, 0, 0.3263], ["Br", "18f", 0.0218, 0.3141, 0.7711]], "relaxed_in": "r²SCAN+rVV10", "starting_structure": "a calculated one from the Alexandria database"}, "values": {"r²SCAN_gap_without_the_coupling_eV": 3.84, "r²SCAN_gap_with_the_coupling_eV": 3.63, "valence_top_at": "zone-boundary point k = (0, 0.5, 1)", "conduction_bottom_at": "zone-boundary point k = (0, 0, 1.5)", "valence_spin_splitting_meV": 0, "valence_spin_splitting_coefficient_α_eV_Å": 0, "conduction_spin_splitting_meV": 0, "conduction_spin_splitting_coefficient_α_eV_Å": 0}, "ground_state": {"method": "r²SCAN+rVV10", "program": "dft", "energy_above_hull_meV_per_atom": 10, "magnetic_order": "none"}, "notes_on_the_results": {"notes": ["Without the coupling, neither edge is a threefold level that lies clear of the other bands, so no split-off energy is given."]}, "run_times": {"this_property": ["r²SCAN single point, 2 runs (12 atoms): 7 s (32 k-points) and 14 s (196 k-points) on 4 vCPUs (Intel Xeon).", "r²SCAN single point with band energies, 3 runs (12 atoms, 32 k-points): from 9 s (bands at 15 k-points) to 19 s (bands at 51 k-points) on 4 vCPUs (Intel Xeon), summing to 40 s.", "r²SCAN+SOC single point with band energies (12 atoms, 32 k-points, with a search for the band edges over many further k-points): 6 s on 16 vCPUs (Intel Xeon).", "Together these used 5.7 vCPU-minutes."]}}